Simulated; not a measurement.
{"formula": "Rb2Th(SH)2S2", "space_group": "C2/m", "property": "orbital make-up of the electronic states", "method": {"name": "r²SCAN+rVV10, with Löwdin's projections of the states", "program": "our DFT code", "known_error": "In our tests on 61 crystals, our DFT code and VASP agreed within 0.05 eV on a centre and 1 point on a share nine times in ten, but another choice of orbitals often changes a share by 10 to 60% of itself, and typically moves a centre by 0.1 eV, or by 0.3 for an early metal's d and 0.7 for a metal's p."}, "notes": ["Our DFT code projects the states on free atoms' orbitals, made orthogonal by Löwdin's method, and our own script averages over energy, so counts and shares are approximate.", "A shell's centre is the mean energy of the middle 80% of its filled states, over all its element's atoms, and its marks are the means around their 10% and 90% points. Its count includes its share of the bonds, so a formally empty shell has one too.", "Energies are from the valence-band top, and states are counted down to −12 eV, or −17 for Rb 4p, Th 6d and S 3p. A shell may have gaps between its marks, so its centre is a mean and needn't be a level. Weight in a distant band can pull a mark far out, and the centre too.", "The shares of the highest filled and the lowest empty state are means over any states that are degenerate with them. Those within 0.3 eV can differ, since a flatter band nearby can outweigh that state.", "In reality the 5f states of Th are much changed by spin–orbit coupling and by correlation, which are left out, so their figures are only a rough guide.", "The rest of the states lies in shells that aren't named, such as most elements' outer s, or in no orbital, as between the atoms. Most metals' empty p shells aren't projected on, so their neighbours' counts and shares take in part of that weight.", "The d shell of Th is wide enough to take in part of the neighbours' states, so its weight in the filled states can be too high.", "The f shell of Th is empty in the free atom, so its count is mixed in from other states, and its weight in the filled states depends much on the projection.", "r²SCAN puts the empty f levels of Th too low, so their share of the lowest empty states can be too high.", "These states are calculated without spin–orbit coupling, which would split Rb 4p, Th 5f and Th 6d.", "The remaining notes are on the crystal's structure and ground state.", "The gap in r²SCAN+rVV10 is typically 20 to 30% too narrow, by our tests."], "structure": {"cell": {"a": 15.443, "b": 4.105, "c": 7.718, "beta": 110}, "sites": [["Rb", "4i", 0.1344, 0, 0.5791], ["Th", "2a", 0, 0, 0], ["H", "4i", 0.2285, 0, 0.0546], ["S", "4i", 0.1956, 0, 0.1953], ["S", "4i", 0.4859, 0, 0.2309]], "relaxed_in": "r²SCAN+rVV10", "starting_structure": "a calculated one from the Alexandria database"}, "values": {"filled_shells": {"Rb 4p": {"electrons_per_atom": 6.0, "centre_eV": -10.02, "lower_mark_eV": -10.4, "upper_mark_eV": -9.9}, "Th 6d": {"electrons_per_atom": 2.2, "centre_eV": null, "lower_mark_eV": null, "upper_mark_eV": -0.9}, "Th 5f": {"electrons_per_atom": 0.6, "centre_eV": -0.77, "lower_mark_eV": -3.5, "upper_mark_eV": -0.3}, "H 1s": {"electrons_per_atom": 0.5, "centre_eV": -4.46, "lower_mark_eV": -5.1, "upper_mark_eV": -4.1}, "S 3p": {"electrons_per_atom": 4.8, "centre_eV": -1.35, "lower_mark_eV": -3.9, "upper_mark_eV": -0.3}}, "shares_within_0.3_eV_of_the_valence_band_top_percent": {"S 3p": 94, "Th 5f": 3, "Th 6d": 2, "the rest": 2}, "shares_within_0.3_eV_of_the_conduction_band_bottom_percent": {"Th 6d": 65, "S 3p": 11, "Th 5f": 8, "H 1s": 2, "the rest": 15}, "shares_of_the_highest_filled_state_percent": {"S 3p": 95, "Th 5f": 4, "the rest": 1}, "shares_of_the_lowest_empty_state_percent": {"Th 6d": 67, "S 3p": 11, "H 1s": 3, "the rest": 18}}, "ground_state": {"method": "r²SCAN+rVV10", "program": "our DFT code", "energy_above_hull_meV_per_atom": 70, "magnetic_order": "none"}, "notes_on_the_results": {"notes": ["Part of Th 6d lies far down, among the s bands, which pull its lower mark down to −11.2 eV, and can pull its centre too, which comes out at −3.01 eV, so neither is given as a value.", "The highest energy at which Rb 4p holds most of the states is −9.73 eV, and the next band begins 4.70 eV above that."]}, "run_times": {"this_property": ["Our DFT code, r²SCAN+rVV10 single point with density of states (9 atoms, 196 k-points, 1,568-point k-mesh for the density of states): 43 s on 16 vCPUs (Intel Xeon)."]}}